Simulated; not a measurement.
{"formula": "YbHgF4", "space_group": "P4/mmm", "property": "magnetic ordering temperature, exchange couplings and magnons", "method": {"name": "r²SCAN linear response, with a classical Monte Carlo", "program": "The DFT code and UppASD 6.0.2", "known_error": "Our tests had too few crystals with such spins to give its error, but a weak ferromagnet's temperature can be over ten times too high."}, "notes": ["These values belong to the calculated collinear order, which may well not be the real one, and another order would have others.", "The spins are turned slightly, with all the electrons free to relax, and the energy is mapped on E = −Σ J e·e over pairs of unit vectors, so a positive J favours parallel spins.", "The response is on a k-mesh of 1,000 points, with 72 empty bands and a smearing of 0.1 eV.", "The Curie–Weiss temperature is much rougher than an ordering temperature, and can have the wrong sign where couplings compete.", "The remaining notes are on the crystal's structure and ground state.", "r²SCAN binds trivalent Yb too weakly, by about 0.6 eV for each Yb atom beyond its usual error, and divalent YbCl₂ by 0.4, in our tests against measurement. It also puts Yb's filled 4f levels too high, which narrows the gap of a compound of divalent Yb or closes it.", "r²SCAN can give a metal moments that are too large, or that the real one lacks, and can choose the wrong order."], "caution": "Some of these results are doubtful; see the notes after them.", "values": {"curie_temperature_K": null}, "structure": {"cell": {"a": 3.826, "c": 6.004}, "sites": [["Yb", "1a", 0, 0, 0], ["Hg", "1d", 0.5, 0.5, 0.5], ["F", "4i", 0, 0.5, 0.2122]], "relaxed_in": "r²SCAN", "starting_structure": "a calculated one from the Open Quantum Materials Database"}, "ground_state": {"method": "r²SCAN", "program": "dft", "energy_above_hull_meV_per_atom": 185, "magnetic_order": "ferromagnetic", "kind_of_order_is_decided_in_this_method": false}, "notes_on_the_results": {"notes": ["Because of the f moments of Yb, none of the figures below is given as a value.", "An oxide or a halide without a gap is often a false metal, whose couplings can be far from the real crystal's.", "In this calculation it is a metal. Its spins are Yb 0.70 μB, with what they induce around them. Spin–orbit coupling is left out, and the functional describes the f moments of Yb badly, so what follows may be far from the truth.", "The chief couplings in meV, each with the first atom's number of such neighbours: Yb–Yb +0.29 (4 at 3.83 Å), +0.05 (4 at 5.41 Å), +0.03 (2 at 6.00 Å).", "All of one atom's couplings add up to: Yb +1.40 meV. The model fades them out between 7 and 14 Å, and each sum is of the faded ones, though the chief couplings are given whole.", "In the model this order is stable against every small turn, so no spiral, canting or other order lies lower.", "In a classical Monte Carlo (UppASD) it orders at 3.5 K, against 5.4 K in mean field. Moments this small change their size as they turn, which the model leaves out, so the temperatures may be wrong by a factor of two or more. The Curie–Weiss temperature is +5.4 K.", "Magnons, by UppASD's linear spin-wave theory without anisotropy: their band is 6.9 meV wide, and the stiffness D of ħω = Dq² is 10.0 meV Å², the geometric mean of three principal values that run from 4.2 to 15. That is an exchange stiffness A of 0.03 pJ/m. The higher magnons would be broadened by the electrons' spin flips. The model holds these small moments at a fixed size, so its magnons may be far off.", "The remaining notes are on the crystal's structure and ground state.", "The magnetic order is undecided, since the lowest states are too close to rank with confidence.", "With an open 4f shell on Yb, the crystal may really have a gap: in our tests r²SCAN left none in NaYbS₂, to which HSE06 gave 2.2 eV."]}, "run_times": {"this_property": ["r²SCAN single point (6 atoms, 150 k-points, spin-polarised, light settings): 7 s on 4 vCPUs (Intel Xeon).", "r²SCAN single point with exchange couplings (6 atoms, 1,000 k-points, spin-polarised): 6.6 min on 16 vCPUs (Intel Xeon).", "UppASD, classical Heisenberg Monte Carlo temperature scan with the model's ground state and spin waves (1 spin and 68 couplings per cell, supercells of some thousands of spins): 22 s on 16 vCPUs (AMD EPYC).", "Together these used 1.9 vCPU-hours."]}}